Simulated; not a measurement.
{"formula": "Ta2O5", "space_group": "C2/c", "property": "point defect", "of": {"defect": "Rh on Ta's site"}, "method": {"name": "DD-RSH-CAM supercell at one k-point, with the atoms relaxed from where r²SCAN left them after a search in PBEsol, and corrected for its size", "program": "VASP 6.6.1, with our DFT code for the band gap and the permittivities, and pydefect 0.10.1 for the correction", "known_error": "Only four levels of V to Ni in semiconductors were checked, which were 0.5 eV from measured ones on average and up to 1.2; those tests had no relaxation in the hybrid and no 4d or 5d guest. This method failed a later check on impurities of many sorts, though it would have passed without the cases in Ge. It missed 6 of 24 measured levels, and we allowed at most a fifth. With each missed one put at a band edge, it was off by 19% of the gap on average, and a guess of mid-gap by 28%. That leaves out 82 more, which it hadn't settled or hadn't been run for. Of the 17 in hosts other than Ge it missed 3, and was off by 14%, against that guess's 25%."}, "notes": ["Charges from +4 to −4 were calculated, in a supercell of 70 atoms whose images lie 9.7 Å apart. There, at one mean-value k-point, away from Γ, VASP relaxed 97 defect structures with PBEsol, and then, with r²SCAN, the best at each charge that the defect held. A relaxation stops, often at its first step in the second functional, once it is predicted to gain under 4 meV more in the first or 8 meV in the second, and that gain is counted. One that runs out of steps may have up to 50 meV left. The size correction (after Kumagai and Oba) uses a static permittivity of 20 to 47 by axis.", "The remaining notes are on the crystal's structure and ground state.", "In a wide-gap oxide of Ti, V, Nb, Ta, Mo or W, the gap in r²SCAN is typically 0 to 15% below the measured edge of absorption, by our tests."], "caution": "Some of these results are doubtful; see the notes after them.", "structure": {"cell": {"a": 12.82, "b": 4.867, "c": 5.534, "beta": 103.83}, "sites": [["Ta", "8f", 0.1403, 0.2463, 0.2653], ["O", "4e", 0, 0.1032, 0.25], ["O", "8f", 0.1103, 0.4452, 0.975], ["O", "8f", 0.2049, 0.0707, 0.6276]], "relaxed_in": "r²SCAN", "starting_structure": "a calculated one from the Open Quantum Materials Database"}, "values": {"stable_charges": null, "transition_levels": null}, "ground_state": {"method": "r²SCAN", "program": "our DFT code", "energy_above_hull_meV_per_atom": 0, "magnetic_order": "none"}, "notes_on_the_results": {"notes": ["VASP then relaxed the perfect cell and nine of the defect's structures in DD-RSH-CAM, on the same lattice. The perfect cell's atoms moved by up to 0.07 Å, which gained 0.40 eV, and the defect's structures were given the same moves beforehand. The valence-band top is the perfect cell's highest level, moved by r²SCAN's step from its k-point to the true top. The gap of 5.71 eV is DD-RSH-CAM's by our DFT code on r²SCAN's structure, plus the 0.03 eV by which relaxing widened it at the cell's k-point. These values leave out spin–orbit coupling, which narrows the ground state's gap by 0.04 eV. DD-RSH-CAM's share of exact exchange falls from 100% at short range to 20% at long range, which is the inverse of the crystal's electronic permittivity, and is half way between at 0.3 Å. Where a band edge is made of d levels whose shell isn't full, DD-RSH-CAM's gap can be far too wide: by 1 to 3 eV in the monoxides from MnO to NiO (Liu et al., 2020, J. Phys.: Condens. Matter 32, 015502). In our tests it is 0.7 eV too wide in TiO₂, whose shell is empty, and in LiCoO₂, whose cobalt has no moment, it is 6.5 eV where HSE06 gives 4.2.", "With r²SCAN, VASP also ran the states that are stable or nearly so in a larger supercell, of 168 atoms whose images lie 12.8 Å apart, but at a charge of +4, a filled level lies too near an empty one there to be sure that it holds its electrons. So they all keep the first cell's energies, of which that state's is less sure than usual.", "Its levels in DD-RSH-CAM aren't settled, since not every run finished soundly.", "Counting from the valence-band top, the study from r²SCAN's energies, in HSE06's gap of 4.7 eV, has (+4/+3) at 0.19 eV; (+3/+2) at 0.49 eV; (+2/+1) at 0.70 eV; (+1/0) at 1.32 eV; (0/−1) at 1.86 eV; (−1/−2) at 2.16 eV; (−2/−3) at 4.33 eV. That puts (+4/+3) 4.51 eV, (+3/+2) 4.20 eV, (+2/+1) 4.00 eV, (+1/0) 3.38 eV, (0/−1) 2.83 eV, (−1/−2) 2.53 eV and (−2/−3) 0.36 eV below HSE06's conduction-band bottom.", "These further numbers aren't settled. By DD-RSH-CAM's own states, at +3, +2, +1, 0, −1, −2, −3 and −4, (+3/+2) lies 1.35 eV above the valence-band top, (+2/+1) lies 1.58 eV above the valence-band top, (+1/0) lies 1.82 eV above the valence-band top, (0/−1) lies 1.97 eV above the valence-band top, (−1/−2) lies 2.53 eV above the valence-band top and (−2/−3) lies 1.07 eV below the conduction-band bottom.", "This defect has settled charges or levels only in r²SCAN, so no other functional confirms them.", "Across a series of dopants on Ta's site in this crystal, r²SCAN, HSE06 and DD-RSH-CAM mostly agree on the trend of the levels that all three give as values. Among 12 dopants, 37 pairs of those levels have the same charges and lie at least 5% of the gap apart in some functional, and all three put 31 of these pairs in the same order. That leaves out any level that one of them doesn't settle, on which they may agree less. On whether a dopant can turn positive, negative, both or neither anywhere in the gap, they agree for 11 of the 12 whose stable charges all three give."]}, "run_times": {"this_property": ["Our DFT code, r²SCAN DFPT permittivity and Born charges with their ground state (14 atoms, 60 k-points, further k-points of its own for the field's response): 9 s on 16 vCPUs (Intel Xeon).", "Our DFT code, RPA@r²SCAN dielectric matrix at one q-point with its ground state (14 atoms, 6 k-points, 699 empty bands, 150 eV screening cutoff): 12 s on 16 vCPUs (AMD EPYC).", "Our DFT code, DD-RSH-CAM single point (14 atoms, 36 k-points): 28 s on 16 vCPUs (AMD EPYC).", "Our DFT code, DD-RSH-CAM's screened stand-in single point with band energies (14 atoms, 36 k-points, bands at 7 k-points): 66 s on 16 vCPUs (AMD EPYC).", "Our DFT code, r²SCAN single point (14 atoms, 60 k-points): 4 s on 4 vCPUs (AMD EPYC).", "Our DFT code, HSE06 single point with band energies (14 atoms, 36 k-points, bands at 7 k-points): 61 s on 16 vCPUs (AMD EPYC).", "Our DFT code, r²SCAN single point with band energies (14 atoms, 120 k-points, bands at 4 k-points): 8 s on 4 vCPUs (AMD EPYC).", "Our DFT code, r²SCAN DFPT Γ-point phonons, permittivity and Born charges with their ground state (14 atoms, 60 k-points, further k-points of its own for the field's response): 23 s on 16 vCPUs (AMD EPYC).", "pydefect, finite-size charge corrections, 97 runs: 1 to 4 s each on 4 vCPUs, summing to 3.6 min.", "Its runs, timed or not, include those on the perfect crystal, and the semilocal search for the defect's structures."]}}